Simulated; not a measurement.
{"material": "amorphous Mg₂Ta₂O₇ on GaN", "family": "amorphous insulators on GaN and silicon carbide", "design": {"channel": "GaN", "host": "Mg", "guest": "Ta", "share": 0.5, "nitrogen": 0}, "what": "one periodic stack of amorphous Mg₂Ta₂O₇ and GaN(0001), with two interfaces", "formula": "Ga120Mg20Ta20H18N120O79", "method": "Quenched from the melt with the learned potential PET-MAD, and partly relaxed in r²SCAN with the channel's inner planes held. The barriers use this stack's line-up, HSE06 edges for the channel, and dielectric-dependent PBE0 edges for the vibrating glass. The channel is two mirrored halves, whose backs are capped with hydrogen and face each other across a gap.", "check_against_measurements": {"summary": "Barriers for holes were compared with 18 photoemission values from three groups, mostly of simple oxides on GaN. A change of insulator within one group's values was 0.63 eV off, against 1.03 eV for predicting no change, but among the metal oxides alone it was hardly better than predicting no change. Barriers for electrons failed the same check (1.6 eV off, no better than no change), and oxynitrides, the interface's own dipole and the other properties are unchecked.", "properties": {"barrier for holes": {"bar": "missed, with an error in a change of 0.63 eV, where 0.5 was allowed and predicting no change gives 1.03", "least_change_taken_as_resolved": "0.65 eV"}}, "failed": {"barrier for electrons": "an error in a change of 1.63 eV, against a bar of 0.50 and 1.60 for predicting no change"}}, "known_limit": "Against 12 measured cases on GaN and SiC, ten of this method's conduction edges were within about 0.8 eV, as often high as low. MgO's was about 3 eV too low, and that of an oxide of Al and Ti 1.5 eV too high. So a change in the barrier for electrons between insulators was no better than predicting none.", "caveats": ["By our own rule, a cell is partly crystallised if its cations' strongest Bragg peak is over half a perfect crystal's. Glassy ones have 0.15 to 0.4 of it, and some lie between.", "The hybrid's gaps of these glasses can miss those of real films by about 2 eV either way. Silica's is 9.9 eV against a measured 8.9 (Afanas'ev and Stesmans, 2000), and MgO's barriers on GaN are 2.3 eV for holes and 0.1 for electrons, against a measured 1.2 and 2.8 (Supardan and colleagues, 2019)."], "against_photoemission": "This very pair wasn't compared. In the check's MgO on GaN, the insulator's conduction edge over the channel's valence edge is 2.91 eV below one group's measured value, and the barrier for holes is 1.12 eV above one group's measured value. In the check's Ta₂O₅ on GaN, the insulator's conduction edge over the channel's valence edge is 0.78 eV above one group's measured value, and the barrier for holes is 0.44 eV above one group's measured value. This design may miss by another amount.", "quench_ps": 13.8, "partly_crystallised": false, "strongest_bragg_peak_of_the_cations": 0.347, "barriers_ev": {"electrons": 1.732, "holes": 1.406}, "r2scan_gap_at_one_k_point_ev": 2.431, "largest_force_left_ev_angstrom": 0.092, "structure_from_learned_potential": {"lattice_angstrom": [[9.567, 5.524, 0.0], [-9.567, 5.524, 0.0], [0.0, 0.0, 46.645]], "sites_fractional": [["Ga", 0.9988, 0.5018, 0.6011], ["Ga", 0.1643, 0.8348, 0.6029], ["Ga", 0.9984, 0.9989, 0.602], ["Ga", 0.1667, 0.3328, 0.6014], ["Ga", 0.3314, 0.669, 0.6005], ["Ga", 0.3308, 0.1678, 0.6017], ["Ga", 0.4993, 0.5031, 0.5985], ["Ga", 0.6705, 0.841, 0.601], ["Ga", 0.5003, 0.0052, 0.602], ["Ga", 0.6678, 0.3366, 0.6], ["Ga", 0.8359, 0.6719, 0.6011], ["Ga", 0.8347, 0.1729, 0.6017], ["N", 0.1666, 0.6702, 0.5881], ["N", 0.333, 0.0016, 0.5884], ["N", 0.1651, 0.165, 0.5874], ["N", 0.3318, 0.5021, 0.5871], ["N", 0.5013, 0.8384, 0.5883], ["N", 0.4985, 0.3348, 0.5876], ["N", 0.6682, 0.6724, 0.5877], ["N", 0.8344, 0.0056, 0.5882], ["N", 0.6669, 0.1688, 0.5875], ["N", 0.832, 0.5038, 0.587], ["N", 0.0008, 0.8357, 0.587], ["N", 0.0005, 0.3349, 0.5872], ["Ga", 0.1663, 0.6674, 0.5461], ["Ga", 0.3329, 0.9998, 0.5464], ["Ga", 0.1663, 0.1662, 0.546], ["Ga", 0.3322, 0.4998, 0.5454], ["Ga", 0.5003, 0.8344, 0.5461], ["Ga", 0.4995, 0.3327, 0.5456], ["Ga", 0.6677, 0.6679, 0.5456], ["Ga", 0.8342, 0.0012, 0.546], ["Ga", 0.6669, 0.1666, 0.5457], ["Ga", 0.8335, 0.5007, 0.5456], ["Ga", 0.0006, 0.8339, 0.5458], ["Ga", 0.0, 0.3333, 0.5458], ["N", 0.0, 0.5, 0.5321], ["N", 0.1667, 0.8333, 0.5321], ["N", 0.0, 0.0, 0.5321], ["N", 0.1667, 0.3333, 0.5321], ["N", 0.3333, 0.6667, 0.5321], ["N", 0.3333, 0.1667, 0.5321], ["N", 0.5, 0.5, 0.5321], ["N", 0.6667, 0.8333, 0.5321], ["N", 0.5, 0.0, 0.5321], ["N", 0.6667, 0.3333, 0.5321], ["N", 0.8333, 0.6667, 0.5321], ["N", 0.8333, 0.1667, 0.5321], ["Ga", 0.0, 0.5, 0.4902], ["Ga", 0.1667, 0.8333, 0.4902], ["Ga", 0.0, 0.0, 0.4902], ["Ga", 0.1667, 0.3333, 0.4902], ["Ga", 0.3333, 0.6667, 0.4902], ["Ga", 0.3333, 0.1667, 0.4902], ["Ga", 0.5, 0.5, 0.4902], ["Ga", 0.6667, 0.8333, 0.4902], ["Ga", 0.5, 0.0, 0.4902], ["Ga", 0.6667, 0.3333, 0.4902], ["Ga", 0.8333, 0.6667, 0.4902], ["Ga", 0.8333, 0.1667, 0.4902], ["N", 0.1667, 0.6667, 0.4764], ["N", 0.3333, 1.0, 0.4764], ["N", 0.1667, 0.1667, 0.4764], ["N", 0.3333, 0.5, 0.4764], ["N", 0.5, 0.8333, 0.4764], ["N", 0.5, 0.3333, 0.4764], ["N", 0.6667, 0.6667, 0.4764], ["N", 0.8333, 1.0, 0.4764], ["N", 0.6667, 0.1667, 0.4764], ["N", 0.8333, 0.5, 0.4764], ["N", 0.0, 0.8333, 0.4764], ["N", 1.0, 0.3333, 0.4764], ["Ga", 0.1667, 0.6667, 0.4345], ["Ga", 0.3333, 1.0, 0.4345], ["Ga", 0.1667, 0.1667, 0.4345], ["Ga", 0.3333, 0.5, 0.4345], ["Ga", 0.5, 0.8333, 0.4345], ["Ga", 0.5, 0.3333, 0.4345], ["Ga", 0.6667, 0.6667, 0.4345], ["Ga", 0.8333, 1.0, 0.4345], ["Ga", 0.6667, 0.1667, 0.4345], ["Ga", 0.8333, 0.5, 0.4345], ["Ga", 0.0, 0.8333, 0.4345], ["Ga", 1.0, 0.3333, 0.4345], ["N", 0.0, 0.5, 0.4208], ["N", 0.1667, 0.8333, 0.4208], ["N", 0.0, 0.0, 0.4208], ["N", 0.1667, 0.3333, 0.4208], ["N", 0.3333, 0.6667, 0.4208], ["N", 0.3333, 0.1667, 0.4208], ["N", 0.5, 0.5, 0.4208], ["N", 0.6667, 0.8333, 0.4208], ["N", 0.5, 0.0, 0.4208], ["N", 0.6667, 0.3333, 0.4208], ["N", 0.8333, 0.6667, 0.4208], ["N", 0.8333, 0.1667, 0.4208], ["Ga", 0.0, 0.5, 0.3788], ["Ga", 0.1667, 0.8333, 0.3788], ["Ga", 0.0, 0.0, 0.3788], ["Ga", 0.1667, 0.3333, 0.3788], ["Ga", 0.3333, 0.6667, 0.3788], ["Ga", 0.3333, 0.1667, 0.3788], ["Ga", 0.5, 0.5, 0.3788], ["Ga", 0.6667, 0.8333, 0.3788], ["Ga", 0.5, 0.0, 0.3788], ["Ga", 0.6667, 0.3333, 0.3788], ["Ga", 0.8333, 0.6667, 0.3788], ["Ga", 0.8333, 0.1667, 0.3788], ["N", 0.1667, 0.6667, 0.3651], ["N", 0.3333, 1.0, 0.3651], ["N", 0.1667, 0.1667, 0.3651], ["N", 0.3333, 0.5, 0.3651], ["N", 0.5, 0.8333, 0.3651], ["N", 0.5, 0.3333, 0.3651], ["N", 0.6667, 0.6667, 0.3651], ["N", 0.8333, 1.0, 0.3651], ["N", 0.6667, 0.1667, 0.3651], ["N", 0.8333, 0.5, 0.3651], ["N", 0.0, 0.8333, 0.3651], ["N", 1.0, 0.3333, 0.3651], ["H", 0.3333, 1.0, 0.3432], ["H", 0.1667, 0.1667, 0.3432], ["H", 0.3333, 0.5, 0.3432], ["H", 0.5, 0.8333, 0.3432], ["H", 0.6667, 0.6667, 0.3432], ["H", 0.6667, 0.1667, 0.3432], ["H", 0.8333, 0.5, 0.3432], ["H", 0.0, 0.8333, 0.3432], ["H", 1.0, 0.3333, 0.3432], ["Ga", 0.0063, 0.504, 0.9985], ["Ga", 0.1696, 0.8339, 0.0015], ["Ga", 0.0003, 0.0001, 0.998], ["Ga", 0.1666, 0.3296, 0.9982], ["Ga", 0.3367, 0.6681, 0.001], ["Ga", 0.3344, 0.1666, 0.0014], ["Ga", 0.5027, 0.4977, 0.9992], ["Ga", 0.6684, 0.8321, 0.9982], ["Ga", 0.5037, 0.0014, 0.002], ["Ga", 0.6723, 0.3334, 0.0029], ["Ga", 0.836, 0.6676, 0.0036], ["Ga", 0.8373, 0.165, 0.9987], ["N", 0.1686, 0.6674, 0.0144], ["N", 0.3364, 0.0001, 0.0148], ["N", 0.1662, 0.1645, 0.0135], ["N", 0.3348, 0.4965, 0.012], ["N", 0.504, 0.8345, 0.0138], ["N", 0.5025, 0.3324, 0.0141], ["N", 0.6653, 0.6655, 0.0139], ["N", 0.8351, 0.9989, 0.0134], ["N", 0.6717, 0.1661, 0.0142], ["N", 0.8405, 0.5023, 0.0149], ["N", 0.0036, 0.8368, 0.0135], ["N", 0.0027, 0.3347, 0.0124], ["Ga", 0.1663, 0.6663, 0.0559], ["Ga", 0.3338, 0.0001, 0.0562], ["Ga", 0.1658, 0.1661, 0.0553], ["Ga", 0.3332, 0.4988, 0.0549], ["Ga", 0.5011, 0.8334, 0.0556], ["Ga", 0.5001, 0.3335, 0.0559], ["Ga", 0.6655, 0.6668, 0.0557], ["Ga", 0.8336, 0.9998, 0.055], ["Ga", 0.668, 0.1663, 0.056], ["Ga", 0.8353, 0.5004, 0.0563], ["Ga", 0.0011, 0.8352, 0.0557], ["Ga", 0.0004, 0.3336, 0.0547], ["N", 0.0, 0.5, 0.0694], ["N", 0.1667, 0.8333, 0.0694], ["N", 0.0, 0.0, 0.0694], ["N", 0.1667, 0.3333, 0.0694], ["N", 0.3333, 0.6667, 0.0694], ["N", 0.3333, 0.1667, 0.0694], ["N", 0.5, 0.5, 0.0694], ["N", 0.6667, 0.8333, 0.0694], ["N", 0.5, 0.0, 0.0694], ["N", 0.6667, 0.3333, 0.0694], ["N", 0.8333, 0.6667, 0.0694], ["N", 0.8333, 0.1667, 0.0694], ["Ga", 0.0, 0.5, 0.1114], ["Ga", 0.1667, 0.8333, 0.1114], ["Ga", 0.0, 0.0, 0.1114], ["Ga", 0.1667, 0.3333, 0.1114], ["Ga", 0.3333, 0.6667, 0.1114], ["Ga", 0.3333, 0.1667, 0.1114], ["Ga", 0.5, 0.5, 0.1114], ["Ga", 0.6667, 0.8333, 0.1114], ["Ga", 0.5, 0.0, 0.1114], ["Ga", 0.6667, 0.3333, 0.1114], ["Ga", 0.8333, 0.6667, 0.1114], ["Ga", 0.8333, 0.1667, 0.1114], ["N", 0.1667, 0.6667, 0.1251], ["N", 0.3333, 1.0, 0.1251], ["N", 0.1667, 0.1667, 0.1251], ["N", 0.3333, 0.5, 0.1251], ["N", 0.5, 0.8333, 0.1251], ["N", 0.5, 0.3333, 0.1251], ["N", 0.6667, 0.6667, 0.1251], ["N", 0.8333, 1.0, 0.1251], ["N", 0.6667, 0.1667, 0.1251], ["N", 0.8333, 0.5, 0.1251], ["N", 0.0, 0.8333, 0.1251], ["N", 1.0, 0.3333, 0.1251], ["Ga", 0.1667, 0.6667, 0.167], ["Ga", 0.3333, 1.0, 0.167], ["Ga", 0.1667, 0.1667, 0.167], ["Ga", 0.3333, 0.5, 0.167], ["Ga", 0.5, 0.8333, 0.167], ["Ga", 0.5, 0.3333, 0.167], ["Ga", 0.6667, 0.6667, 0.167], ["Ga", 0.8333, 1.0, 0.167], ["Ga", 0.6667, 0.1667, 0.167], ["Ga", 0.8333, 0.5, 0.167], ["Ga", 0.0, 0.8333, 0.167], ["Ga", 1.0, 0.3333, 0.167], ["N", 0.0, 0.5, 0.1808], ["N", 0.1667, 0.8333, 0.1808], ["N", 0.0, 0.0, 0.1808], ["N", 0.1667, 0.3333, 0.1808], ["N", 0.3333, 0.6667, 0.1808], ["N", 0.3333, 0.1667, 0.1808], ["N", 0.5, 0.5, 0.1808], ["N", 0.6667, 0.8333, 0.1808], ["N", 0.5, 0.0, 0.1808], ["N", 0.6667, 0.3333, 0.1808], ["N", 0.8333, 0.6667, 0.1808], ["N", 0.8333, 0.1667, 0.1808], ["Ga", 0.0, 0.5, 0.2227], ["Ga", 0.1667, 0.8333, 0.2227], ["Ga", 0.0, 0.0, 0.2227], ["Ga", 0.1667, 0.3333, 0.2227], ["Ga", 0.3333, 0.6667, 0.2227], ["Ga", 0.3333, 0.1667, 0.2227], ["Ga", 0.5, 0.5, 0.2227], ["Ga", 0.6667, 0.8333, 0.2227], ["Ga", 0.5, 0.0, 0.2227], ["Ga", 0.6667, 0.3333, 0.2227], ["Ga", 0.8333, 0.6667, 0.2227], ["Ga", 0.8333, 0.1667, 0.2227], ["N", 0.1667, 0.6667, 0.2364], ["N", 0.3333, 1.0, 0.2364], ["N", 0.1667, 0.1667, 0.2364], ["N", 0.3333, 0.5, 0.2364], ["N", 0.5, 0.8333, 0.2364], ["N", 0.5, 0.3333, 0.2364], ["N", 0.6667, 0.6667, 0.2364], ["N", 0.8333, 1.0, 0.2364], ["N", 0.6667, 0.1667, 0.2364], ["N", 0.8333, 0.5, 0.2364], ["N", 0.0, 0.8333, 0.2364], ["N", 1.0, 0.3333, 0.2364], ["H", 0.3333, 1.0, 0.2583], ["H", 0.1667, 0.1667, 0.2583], ["H", 0.3333, 0.5, 0.2583], ["H", 0.5, 0.8333, 0.2583], ["H", 0.6667, 0.6667, 0.2583], ["H", 0.6667, 0.1667, 0.2583], ["H", 0.8333, 0.5, 0.2583], ["H", 0.0, 0.8333, 0.2583], ["H", 1.0, 0.3333, 0.2583], ["O", 0.1436, 0.2834, 0.9594], ["Mg", 0.6725, 0.8388, 0.8152], ["O", 0.1567, 0.9892, 0.6849], ["O", 0.8877, 0.8668, 0.6924], ["O", 0.3569, 0.6751, 0.6402], ["O", 0.32, 0.1792, 0.7985], ["O", 0.6764, 0.6787, 0.7987], ["O", 0.9809, 0.9924, 0.9578], ["O", 0.3918, 0.4488, 0.8081], ["O", 0.6718, 0.8372, 0.9593], ["O", 0.7666, 0.4058, 0.7417], ["O", 0.3589, 0.0832, 0.9053], ["Ta", 0.8639, 0.3606, 0.8402], ["Mg", 0.819, 0.8269, 0.9378], ["Ta", 0.2392, 0.0908, 0.873], ["O", 0.8596, 0.2908, 0.8011], ["O", 0.3959, 0.0533, 0.8512], ["O", 0.6172, 0.3921, 0.7973], ["Mg", 0.8383, 0.9959, 0.6696], ["Mg", 0.4586, 0.5111, 0.7201], ["O", 0.6934, 0.0549, 0.6912], ["Mg", 0.9298, 0.4834, 0.7149], ["O", 0.962, 0.4703, 0.8741], ["Ta", 0.2246, 0.2944, 0.8256], ["O", 0.1913, 0.8453, 0.9613], ["O", 0.3292, 0.845, 0.9168], ["Mg", 0.4994, 0.3439, 0.656], ["Ta", 0.5501, 0.5071, 0.7849], ["Mg", 0.0195, 0.3496, 0.657], ["O", 0.9876, 0.1134, 0.7435], ["Ta", 0.0703, 0.7422, 0.834], ["O", 0.0346, 0.8385, 0.8079], ["Mg", 0.689, 0.2678, 0.7774], ["O", 0.9782, 0.2757, 0.913], ["O", 0.1093, 0.1086, 0.8434], ["O", 0.4404, 0.8514, 0.7357], ["O", 0.4707, 0.6138, 0.7572], ["O", 0.7672, 0.4187, 0.9141], ["O", 0.557, 0.4325, 0.6931], ["Ta", 0.077, 0.2967, 0.7192], ["O", 0.8957, 0.6622, 0.8559], ["O", 0.1612, 0.8519, 0.642], ["O", 0.2113, 0.6163, 0.7702], ["O", 0.5006, 0.8259, 0.7999], ["Mg", 0.8395, 0.506, 0.6583], ["O", 0.3589, 0.2677, 0.8542], ["O", 0.5057, 0.1625, 0.6893], ["O", 0.1782, 0.3934, 0.8496], ["O", 0.0468, 0.4197, 0.6963], ["O", 0.5714, 0.9475, 0.8506], ["Mg", 0.5949, 0.0311, 0.7285], ["Mg", 0.4469, 0.9692, 0.8851], ["O", 0.026, 0.5168, 0.9584], ["Mg", 0.8704, 0.3389, 0.9394], ["O", 0.8256, 0.6642, 0.9636], ["O", 0.982, 0.9816, 0.6413], ["Mg", 0.0619, 0.4568, 0.788], ["Ta", 0.9032, 0.1534, 0.7751], ["O", 0.5306, 0.4778, 0.9595], ["O", 0.0186, 0.1601, 0.6885], ["O", 0.2629, 0.3672, 0.7201], ["Ta", 0.5085, 0.6735, 0.6561], ["Ta", 0.3976, 0.731, 0.7656], ["O", 0.5057, 0.5148, 0.6391], ["Mg", 0.1482, 0.1491, 0.6589], ["O", 0.6628, 0.3359, 0.6398], ["Ta", 0.3392, 0.0719, 0.7702], ["O", 0.5327, 0.4208, 0.7461], ["Mg", 0.0494, 0.0029, 0.7187], ["Mg", 0.3246, 0.0161, 0.6629], ["O", 0.0444, 0.6887, 0.913], ["Mg", 0.9533, 0.9444, 0.8267], ["Ta", 0.3449, 0.0018, 0.9429], ["O", 0.8587, 0.1957, 0.8576], ["O", 0.2618, 0.7866, 0.8361], ["Ta", 0.6025, 0.3298, 0.7192], ["O", 0.8209, 0.1763, 0.6426], ["O", 0.855, 0.6795, 0.6405], ["O", 0.9982, 0.3485, 0.7512], ["O", 0.6678, 0.8389, 0.6425], ["O", 0.5077, 0.0346, 0.6421], ["O", 0.9996, 0.5452, 0.8197], ["Ta", 0.0281, 0.1557, 0.9321], ["O", 0.5409, 0.1192, 0.8034], ["O", 0.3253, 0.6751, 0.9626], ["Ta", 0.4392, 0.9454, 0.8226], ["O", 0.3319, 0.1793, 0.6417], ["O", 0.7626, 0.6445, 0.9116], ["O", 0.1269, 0.8993, 0.8639], ["O", 0.7831, 0.8971, 0.8516], ["O", 0.9629, 0.6532, 0.6896], ["O", 0.1457, 0.1385, 0.9035], ["Ta", 0.6629, 0.1689, 0.6659], ["Ta", 0.1979, 0.6642, 0.9353], ["O", 0.8473, 0.9897, 0.9089], ["O", 0.0916, 0.2755, 0.7968], ["O", 0.761, 0.3478, 0.6894], ["O", 0.9805, 0.4823, 0.6391], ["O", 0.2187, 0.5588, 0.9091], ["O", 0.6283, 0.0239, 0.9027], ["O", 0.3188, 0.9057, 0.7857], ["O", 0.1969, 0.0244, 0.7459], ["O", 0.6957, 0.3354, 0.8475], ["O", 0.7322, 0.1139, 0.759], ["Mg", 0.6646, 0.9944, 0.9425], ["O", 0.7112, 0.3607, 0.964], ["Ta", 0.6954, 0.5037, 0.944], ["Ta", 0.8881, 0.5872, 0.8925], ["Ta", 0.7586, 0.0201, 0.8758], ["O", 0.8505, 0.9965, 0.7981], ["O", 0.3305, 0.1412, 0.9623], ["O", 0.5077, 0.0196, 0.9609], ["Ta", 0.9943, 0.8145, 0.6688], ["Mg", 0.1004, 0.4112, 0.8849], ["O", 0.8358, 0.1606, 0.9588], ["Mg", 0.5026, 0.2507, 0.8289], ["O", 0.4946, 0.6636, 0.6942], ["O", 0.1561, 0.3137, 0.6398], ["O", 0.5116, 0.1631, 0.7459]]}, "structure_after_r2scan": {"lattice_angstrom": [[9.567, 5.524, 0.0], [-9.567, 5.524, 0.0], [0.0, 0.0, 46.645]], "sites_fractional": [["Ga", 0.9977, 0.5008, 0.6014], ["Ga", 0.1631, 0.834, 0.6029], ["Ga", 0.997, 0.9976, 0.602], ["Ga", 0.1658, 0.3319, 0.6017], ["Ga", 0.3303, 0.668, 0.6006], ["Ga", 0.3295, 0.1666, 0.6019], ["Ga", 0.4988, 0.5028, 0.5985], ["Ga", 0.6693, 0.84, 0.6012], ["Ga", 0.4992, 0.0042, 0.602], ["Ga", 0.6666, 0.3354, 0.6001], ["Ga", 0.8349, 0.6709, 0.601], ["Ga", 0.8336, 0.1721, 0.6018], ["N", 0.1656, 0.6693, 0.5882], ["N", 0.3321, 0.0008, 0.5885], ["N", 0.164, 0.1641, 0.5876], ["N", 0.3309, 0.5013, 0.5872], ["N", 0.5003, 0.8375, 0.5884], ["N", 0.4974, 0.3341, 0.5877], ["N", 0.6676, 0.672, 0.5877], ["N", 0.8331, 0.0047, 0.5883], ["N", 0.6661, 0.1681, 0.5876], ["N", 0.8311, 0.5028, 0.5871], ["N", 0.9997, 0.8349, 0.5871], ["N", 0.9996, 0.3341, 0.5874], ["Ga", 0.1662, 0.6673, 0.5462], ["Ga", 0.3328, 0.9998, 0.5464], ["Ga", 0.1662, 0.1661, 0.5461], ["Ga", 0.332, 0.4997, 0.5455], ["Ga", 0.5002, 0.8343, 0.5461], ["Ga", 0.4993, 0.3326, 0.5457], ["Ga", 0.6678, 0.668, 0.5457], ["Ga", 0.834, 0.0012, 0.5461], ["Ga", 0.6668, 0.1665, 0.5458], ["Ga", 0.8334, 0.5007, 0.5457], ["Ga", 0.0005, 0.8338, 0.5459], ["Ga", 1.0, 0.3333, 0.546], ["N", 0.0, 0.5, 0.5321], ["N", 0.1667, 0.8333, 0.5321], ["N", 0.0, 0.0, 0.5321], ["N", 0.1667, 0.3333, 0.5321], ["N", 0.3333, 0.6667, 0.5321], ["N", 0.3333, 0.1667, 0.5321], ["N", 0.5, 0.5, 0.5321], ["N", 0.6667, 0.8333, 0.5321], ["N", 0.5, 0.0, 0.5321], ["N", 0.6667, 0.3333, 0.5321], ["N", 0.8333, 0.6667, 0.5321], ["N", 0.8333, 0.1667, 0.5321], ["Ga", 0.0, 0.5, 0.4902], ["Ga", 0.1667, 0.8333, 0.4902], ["Ga", 0.0, 0.0, 0.4902], ["Ga", 0.1667, 0.3333, 0.4902], ["Ga", 0.3333, 0.6667, 0.4902], ["Ga", 0.3333, 0.1667, 0.4902], ["Ga", 0.5, 0.5, 0.4902], ["Ga", 0.6667, 0.8333, 0.4902], ["Ga", 0.5, 0.0, 0.4902], ["Ga", 0.6667, 0.3333, 0.4902], ["Ga", 0.8333, 0.6667, 0.4902], ["Ga", 0.8333, 0.1667, 0.4902], ["N", 0.1667, 0.6667, 0.4764], ["N", 0.3333, 1.0, 0.4764], ["N", 0.1667, 0.1667, 0.4764], ["N", 0.3333, 0.5, 0.4764], ["N", 0.5, 0.8333, 0.4764], ["N", 0.5, 0.3333, 0.4764], ["N", 0.6667, 0.6667, 0.4764], ["N", 0.8333, 1.0, 0.4764], ["N", 0.6667, 0.1667, 0.4764], ["N", 0.8333, 0.5, 0.4764], ["N", 0.0, 0.8333, 0.4764], ["N", 1.0, 0.3333, 0.4764], ["Ga", 0.1667, 0.6667, 0.4345], ["Ga", 0.3333, 1.0, 0.4345], ["Ga", 0.1667, 0.1667, 0.4345], ["Ga", 0.3333, 0.5, 0.4345], ["Ga", 0.5, 0.8333, 0.4345], ["Ga", 0.5, 0.3333, 0.4345], ["Ga", 0.6667, 0.6667, 0.4345], ["Ga", 0.8333, 1.0, 0.4345], ["Ga", 0.6667, 0.1667, 0.4345], ["Ga", 0.8333, 0.5, 0.4345], ["Ga", 0.0, 0.8333, 0.4345], ["Ga", 1.0, 0.3333, 0.4345], ["N", 0.0, 0.5, 0.4208], ["N", 0.1667, 0.8333, 0.4208], ["N", 0.0, 0.0, 0.4208], ["N", 0.1667, 0.3333, 0.4208], ["N", 0.3333, 0.6667, 0.4208], ["N", 0.3333, 0.1667, 0.4208], ["N", 0.5, 0.5, 0.4208], ["N", 0.6667, 0.8333, 0.4208], ["N", 0.5, 0.0, 0.4208], ["N", 0.6667, 0.3333, 0.4208], ["N", 0.8333, 0.6667, 0.4208], ["N", 0.8333, 0.1667, 0.4208], ["Ga", 0.0, 0.5, 0.3788], ["Ga", 0.1667, 0.8333, 0.3788], ["Ga", 0.0, 0.0, 0.3788], ["Ga", 0.1667, 0.3333, 0.3788], ["Ga", 0.3333, 0.6667, 0.3788], ["Ga", 0.3333, 0.1667, 0.3788], ["Ga", 0.5, 0.5, 0.3788], ["Ga", 0.6667, 0.8333, 0.3788], ["Ga", 0.5, 0.0, 0.3788], ["Ga", 0.6667, 0.3333, 0.3788], ["Ga", 0.8333, 0.6667, 0.3788], ["Ga", 0.8333, 0.1667, 0.3788], ["N", 0.1667, 0.6667, 0.3651], ["N", 0.3333, 1.0, 0.3651], ["N", 0.1667, 0.1667, 0.3651], ["N", 0.3333, 0.5, 0.3651], ["N", 0.5, 0.8333, 0.3651], ["N", 0.5, 0.3333, 0.3651], ["N", 0.6667, 0.6667, 0.3651], ["N", 0.8333, 1.0, 0.3651], ["N", 0.6667, 0.1667, 0.3651], ["N", 0.8333, 0.5, 0.3651], ["N", 0.0, 0.8333, 0.3651], ["N", 1.0, 0.3333, 0.3651], ["H", 0.3333, 1.0, 0.3432], ["H", 0.1667, 0.1667, 0.3432], ["H", 0.3333, 0.5, 0.3432], ["H", 0.5, 0.8333, 0.3432], ["H", 0.6667, 0.6667, 0.3432], ["H", 0.6667, 0.1667, 0.3432], ["H", 0.8333, 0.5, 0.3432], ["H", 0.0, 0.8333, 0.3432], ["H", 1.0, 0.3333, 0.3432], ["Ga", 0.0046, 0.5017, 0.9987], ["Ga", 0.1681, 0.832, 0.0016], ["Ga", 0.9984, 0.9981, 0.9981], ["Ga", 0.1646, 0.3272, 0.998], ["Ga", 0.3349, 0.6662, 0.001], ["Ga", 0.3329, 0.1645, 0.0013], ["Ga", 0.5011, 0.4962, 0.9993], ["Ga", 0.667, 0.8302, 0.9984], ["Ga", 0.5018, 0.9997, 0.0018], ["Ga", 0.6707, 0.3322, 0.003], ["Ga", 0.8343, 0.6652, 0.0034], ["Ga", 0.8351, 0.1629, 0.9988], ["N", 0.1672, 0.6656, 0.0145], ["N", 0.3349, 0.9982, 0.0149], ["N", 0.1649, 0.1626, 0.0134], ["N", 0.333, 0.4947, 0.0121], ["N", 0.5023, 0.8328, 0.0138], ["N", 0.5009, 0.3308, 0.0141], ["N", 0.6643, 0.6636, 0.014], ["N", 0.834, 0.9974, 0.0135], ["N", 0.6698, 0.1646, 0.0142], ["N", 0.8393, 0.5007, 0.015], ["N", 0.002, 0.8348, 0.0135], ["N", 0.0012, 0.3326, 0.0125], ["Ga", 0.1661, 0.666, 0.0558], ["Ga", 0.3337, 0.9998, 0.0562], ["Ga", 0.1656, 0.1659, 0.0552], ["Ga", 0.3329, 0.4984, 0.0549], ["Ga", 0.5009, 0.8333, 0.0555], ["Ga", 0.4999, 0.3333, 0.0559], ["Ga", 0.6655, 0.6667, 0.0557], ["Ga", 0.8335, 0.9997, 0.055], ["Ga", 0.6677, 0.1661, 0.0559], ["Ga", 0.8353, 0.5004, 0.0563], ["Ga", 0.0008, 0.8349, 0.0557], ["Ga", 0.0001, 0.3333, 0.0547], ["N", 0.0, 0.5, 0.0694], ["N", 0.1667, 0.8333, 0.0694], ["N", 0.0, 0.0, 0.0694], ["N", 0.1667, 0.3333, 0.0694], ["N", 0.3333, 0.6667, 0.0694], ["N", 0.3333, 0.1667, 0.0694], ["N", 0.5, 0.5, 0.0694], ["N", 0.6667, 0.8333, 0.0694], ["N", 0.5, 0.0, 0.0694], ["N", 0.6667, 0.3333, 0.0694], ["N", 0.8333, 0.6667, 0.0694], ["N", 0.8333, 0.1667, 0.0694], ["Ga", 0.0, 0.5, 0.1114], ["Ga", 0.1667, 0.8333, 0.1114], ["Ga", 0.0, 0.0, 0.1114], ["Ga", 0.1667, 0.3333, 0.1114], ["Ga", 0.3333, 0.6667, 0.1114], ["Ga", 0.3333, 0.1667, 0.1114], ["Ga", 0.5, 0.5, 0.1114], ["Ga", 0.6667, 0.8333, 0.1114], ["Ga", 0.5, 0.0, 0.1114], ["Ga", 0.6667, 0.3333, 0.1114], ["Ga", 0.8333, 0.6667, 0.1114], ["Ga", 0.8333, 0.1667, 0.1114], ["N", 0.1667, 0.6667, 0.1251], ["N", 0.3333, 1.0, 0.1251], ["N", 0.1667, 0.1667, 0.1251], ["N", 0.3333, 0.5, 0.1251], ["N", 0.5, 0.8333, 0.1251], ["N", 0.5, 0.3333, 0.1251], ["N", 0.6667, 0.6667, 0.1251], ["N", 0.8333, 1.0, 0.1251], ["N", 0.6667, 0.1667, 0.1251], ["N", 0.8333, 0.5, 0.1251], ["N", 0.0, 0.8333, 0.1251], ["N", 1.0, 0.3333, 0.1251], ["Ga", 0.1667, 0.6667, 0.167], ["Ga", 0.3333, 1.0, 0.167], ["Ga", 0.1667, 0.1667, 0.167], ["Ga", 0.3333, 0.5, 0.167], ["Ga", 0.5, 0.8333, 0.167], ["Ga", 0.5, 0.3333, 0.167], ["Ga", 0.6667, 0.6667, 0.167], ["Ga", 0.8333, 1.0, 0.167], ["Ga", 0.6667, 0.1667, 0.167], ["Ga", 0.8333, 0.5, 0.167], ["Ga", 0.0, 0.8333, 0.167], ["Ga", 1.0, 0.3333, 0.167], ["N", 0.0, 0.5, 0.1808], ["N", 0.1667, 0.8333, 0.1808], ["N", 0.0, 0.0, 0.1808], ["N", 0.1667, 0.3333, 0.1808], ["N", 0.3333, 0.6667, 0.1808], ["N", 0.3333, 0.1667, 0.1808], ["N", 0.5, 0.5, 0.1808], ["N", 0.6667, 0.8333, 0.1808], ["N", 0.5, 0.0, 0.1808], ["N", 0.6667, 0.3333, 0.1808], ["N", 0.8333, 0.6667, 0.1808], ["N", 0.8333, 0.1667, 0.1808], ["Ga", 0.0, 0.5, 0.2227], ["Ga", 0.1667, 0.8333, 0.2227], ["Ga", 0.0, 0.0, 0.2227], ["Ga", 0.1667, 0.3333, 0.2227], ["Ga", 0.3333, 0.6667, 0.2227], ["Ga", 0.3333, 0.1667, 0.2227], ["Ga", 0.5, 0.5, 0.2227], ["Ga", 0.6667, 0.8333, 0.2227], ["Ga", 0.5, 0.0, 0.2227], ["Ga", 0.6667, 0.3333, 0.2227], ["Ga", 0.8333, 0.6667, 0.2227], ["Ga", 0.8333, 0.1667, 0.2227], ["N", 0.1667, 0.6667, 0.2364], ["N", 0.3333, 1.0, 0.2364], ["N", 0.1667, 0.1667, 0.2364], ["N", 0.3333, 0.5, 0.2364], ["N", 0.5, 0.8333, 0.2364], ["N", 0.5, 0.3333, 0.2364], ["N", 0.6667, 0.6667, 0.2364], ["N", 0.8333, 1.0, 0.2364], ["N", 0.6667, 0.1667, 0.2364], ["N", 0.8333, 0.5, 0.2364], ["N", 0.0, 0.8333, 0.2364], ["N", 1.0, 0.3333, 0.2364], ["H", 0.3333, 1.0, 0.2583], ["H", 0.1667, 0.1667, 0.2583], ["H", 0.3333, 0.5, 0.2583], ["H", 0.5, 0.8333, 0.2583], ["H", 0.6667, 0.6667, 0.2583], ["H", 0.6667, 0.1667, 0.2583], ["H", 0.8333, 0.5, 0.2583], ["H", 0.0, 0.8333, 0.2583], ["H", 1.0, 0.3333, 0.2583], ["O", 0.1385, 0.2781, 0.9595], ["Mg", 0.6637, 0.8332, 0.8159], ["O", 0.1531, 0.9864, 0.6851], ["O", 0.8829, 0.8635, 0.6922], ["O", 0.3543, 0.6725, 0.6402], ["O", 0.3098, 0.171, 0.7982], ["O", 0.6718, 0.6754, 0.7997], ["O", 0.9765, 0.9873, 0.958], ["O", 0.385, 0.4431, 0.8082], ["O", 0.6691, 0.8334, 0.9596], ["O", 0.7616, 0.4014, 0.7418], ["O", 0.3529, 0.0755, 0.9053], ["Ta", 0.8583, 0.3553, 0.8402], ["Mg", 0.8142, 0.8217, 0.9377], ["Ta", 0.2341, 0.0845, 0.8726], ["O", 0.8523, 0.285, 0.8012], ["O", 0.391, 0.0489, 0.8514], ["O", 0.61, 0.3888, 0.7976], ["Mg", 0.8341, 0.9933, 0.6696], ["Mg", 0.4542, 0.51, 0.7206], ["O", 0.6908, 0.0531, 0.6911], ["Mg", 0.9263, 0.4813, 0.7152], ["O", 0.957, 0.4649, 0.8742], ["Ta", 0.218, 0.2875, 0.8254], ["O", 0.1878, 0.8396, 0.9615], ["O", 0.324, 0.8378, 0.917], ["Mg", 0.497, 0.3439, 0.6559], ["Ta", 0.5451, 0.506, 0.7852], ["Mg", 0.0184, 0.3496, 0.6572], ["O", 0.9801, 0.1074, 0.7437], ["Ta", 0.0661, 0.737, 0.8341], ["O", 0.0312, 0.8341, 0.8082], ["Mg", 0.6816, 0.2641, 0.7774], ["O", 0.9725, 0.2693, 0.9132], ["O", 0.1044, 0.1, 0.8432], ["O", 0.4329, 0.8478, 0.7351], ["O", 0.4648, 0.6136, 0.7578], ["O", 0.7612, 0.4123, 0.914], ["O", 0.5513, 0.429, 0.6932], ["Ta", 0.0725, 0.2926, 0.7195], ["O", 0.8916, 0.6581, 0.8559], ["O", 0.1585, 0.8512, 0.6419], ["O", 0.2032, 0.6109, 0.7696], ["O", 0.4941, 0.8212, 0.7999], ["Mg", 0.8367, 0.5043, 0.6584], ["O", 0.3533, 0.2623, 0.8541], ["O", 0.5038, 0.1587, 0.6898], ["O", 0.1696, 0.3846, 0.8494], ["O", 0.0415, 0.4149, 0.6967], ["O", 0.5677, 0.9433, 0.8502], ["Mg", 0.5887, 0.0268, 0.728], ["Mg", 0.4392, 0.9612, 0.885], ["O", 0.022, 0.5115, 0.9587], ["Mg", 0.865, 0.3338, 0.9395], ["O", 0.8204, 0.6579, 0.9636], ["O", 0.9799, 0.9806, 0.6413], ["Mg", 0.0571, 0.4511, 0.7881], ["Ta", 0.8939, 0.147, 0.7751], ["O", 0.5258, 0.4757, 0.9598], ["O", 0.0156, 0.1557, 0.6889], ["O", 0.2586, 0.3635, 0.7208], ["Ta", 0.5061, 0.6717, 0.6562], ["Ta", 0.3888, 0.7301, 0.7655], ["O", 0.5049, 0.5142, 0.6391], ["Mg", 0.1454, 0.147, 0.659], ["O", 0.66, 0.3344, 0.6399], ["Ta", 0.3318, 0.0648, 0.7703], ["O", 0.5333, 0.4241, 0.7463], ["Mg", 0.0439, 0.9991, 0.7188], ["Mg", 0.3222, 0.0138, 0.6632], ["O", 0.0373, 0.6798, 0.9133], ["Mg", 0.9456, 0.9376, 0.8264], ["Ta", 0.3408, 0.9956, 0.9427], ["O", 0.8524, 0.1903, 0.8579], ["O", 0.2584, 0.7826, 0.8364], ["Ta", 0.5979, 0.3281, 0.7193], ["O", 0.8183, 0.1754, 0.6427], ["O", 0.8522, 0.6773, 0.6405], ["O", 0.9912, 0.3417, 0.7516], ["O", 0.6658, 0.8376, 0.6426], ["O", 0.5052, 0.0337, 0.642], ["O", 0.9957, 0.5393, 0.8201], ["Ta", 0.0238, 0.1499, 0.9321], ["O", 0.5311, 0.115, 0.803], ["O", 0.3204, 0.6682, 0.9626], ["Ta", 0.434, 0.9409, 0.8224], ["O", 0.3295, 0.1773, 0.6419], ["O", 0.7567, 0.639, 0.9114], ["O", 0.1239, 0.8915, 0.8644], ["O", 0.777, 0.8908, 0.8521], ["O", 0.9589, 0.6511, 0.6897], ["O", 0.141, 0.132, 0.9038], ["Ta", 0.6606, 0.1677, 0.6659], ["Ta", 0.1925, 0.6571, 0.9353], ["O", 0.8415, 0.9849, 0.9095], ["O", 0.0833, 0.2668, 0.7969], ["O", 0.7571, 0.3461, 0.6894], ["O", 0.9775, 0.4805, 0.6393], ["O", 0.212, 0.551, 0.9092], ["O", 0.6202, 0.0142, 0.9025], ["O", 0.3137, 0.8977, 0.7855], ["O", 0.1883, 0.0146, 0.7462], ["O", 0.6911, 0.3321, 0.8477], ["O", 0.7235, 0.1093, 0.7589], ["Mg", 0.6609, 0.9888, 0.9423], ["O", 0.7082, 0.3594, 0.9642], ["Ta", 0.6889, 0.4993, 0.9437], ["Ta", 0.8819, 0.5804, 0.8923], ["Ta", 0.7528, 0.0145, 0.8759], ["O", 0.8413, 0.9911, 0.7985], ["O", 0.3283, 0.135, 0.9625], ["O", 0.5035, 0.0129, 0.9609], ["Ta", 0.9912, 0.8126, 0.6688], ["Mg", 0.0942, 0.4039, 0.8848], ["O", 0.83, 0.1558, 0.9591], ["Mg", 0.498, 0.2473, 0.8291], ["O", 0.4906, 0.6609, 0.6942], ["O", 0.1533, 0.3116, 0.64], ["O", 0.503, 0.1622, 0.746]]}, "definitions": "The barrier for holes is the channel's valence edge less the insulator's, and that for electrons is the insulator's conduction edge less the channel's. By our own rule, the glass's valence edge passes over one filled level for every 20 anions, which in oxides usually puts it 0.2 to 0.7 eV under the highest, and with nitrogen can put it further. Its conduction edge passes over up to as many empty levels that are spread over fewer than ten atoms.", "run_times": ["r²SCAN and HSE06 on the channel's crystal (4 atoms): 11 s on 16 vCPUs (Intel Xeon).", "melt, quench and vibrations of the glass with PET-MAD, 6 runs (110 atoms): 1,496 to 3,610 s each on 4 vCPUs (AMD EPYC).", "r²SCAN relaxation of the glass in the DFT code, 6 runs (110 atoms): 138 to 618 s each on 16 vCPUs (AMD EPYC, Intel Xeon).", "levels of the glass in the DFT code, once with HSE06 and twice with dielectric-dependent PBE0, 6 runs (110 atoms): 251 to 332 s each on 16 vCPUs (AMD EPYC).", "melt and quench of the insulator on the channel with PET-MAD, 10 runs (287 atoms): 865 to 2,261 s each on 16 vCPUs (AMD EPYC, Intel Xeon).", "r²SCAN relaxation of the stack in the DFT code, 10 runs (377 atoms): 308 to 998 s each on 16 vCPUs (AMD EPYC, Intel Xeon)."]}